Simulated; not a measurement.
{"molecule": "RhH(chd)", "what": "How (1,3-cyclohexadiene)hydridorhodium ionises, takes up an electron and breaks into ions, in the gas", "formula": "C6H9Rh", "ligands": {"chd": "1,3-cyclohexadiene"}, "about": "Each species is calculated as one molecule in vacuum, in its lowest form found. Molecules are chosen to fill series, and some have never been made.", "series": ["The ions of MH(chd), in the gas", "The ions of Rh(chd)X, in the gas", "The ions of RhHL (L neutral), in the gas", "Ions by the loss of H from MH(chd), in the gas", "Ions by the loss of X from Rh(chd)X, in the gas", "Ions by the loss of H from RhHL (L neutral), in the gas", "Ions by the loss of chd from MH(chd), in the gas", "Ions by the loss of chd from Rh(chd)X, in the gas", "Ions by the loss of L from RhHL (L neutral), in the gas"], "method": {"program": "PySCF 2.15.1, with density fitting. Our own code converges most of its orbitals, by direct minimisation, moves the atoms, and does some of its sums in a faster order.", "structures": "Relaxed in ωB97X-D3(BJ) and def2-TZVP (def2-SVP on C and H past 12 atoms), with core potentials beyond Kr, and with diffuse s and p functions for an anion. Differences of its forces gave the harmonic vibrations. Hirshfeld's charges and spins rest on spherical, spin-restricted Hartree–Fock atoms in their ground configurations, with fractional fillings.", "search": "A neutral's shapes, conformers and spins were searched with the learned potential OrbMol-v2, and then with DFT. Each ion was relaxed in its likely spins, first in def2-SVP, from the neutral's structure, from forms that the potential proposed and, with up to 8 atoms, from stretched and bent ones. It's the lowest form that any start reached, even if its bonds changed. Other isomers weren't searched for, and may lie lower. For Rh(chd)⁻, a low form with other bonds that the search had passed over was then tried in ωB97M-V. Whatever its spin, such a further form is given only if, with the shared terms, it's over 0.05 eV below the first in ωB97M-V, and below it in another functional too.", "energies": "Differences of single points on those structures, with all electrons and scalar relativity (X2C), in x2c-TZVPPall with diffuse s, p and d functions (on H, x2c-TZVPall with a diffuse s). Each electronic state is the lowest found in ωB97X-D3(BJ), and the other methods start from it. Open shells are unrestricted, and so is a singlet where that was found to lower it. The main method is ωB97M-V, whose VV10 term is added after convergence, and B2GP-PLYP is a double hybrid. Each species has the spin that is lowest in ωB97M-V, unless all three other functionals put another lower. PBE0, and r²SCAN more so, tend to spread a hole or an extra electron too widely, which makes such ions too stable. An anion counts only if it holds its electron, in ωB97M-V and at its own structure, since the energy of one that doesn't depends on the basis.", "CCSD(T)": "On BHandHLYP's determinant of the same state, in x2c-QZVPPall with diffuse s to f functions (on H, x2c-TZVPPall with diffuse s and p). The empty orbitals are cut to the natural ones with fillings over about 10⁻⁴, and MP2 adds the rest. The valence is correlated, with the outer core of groups 1 to 12 and the filled d shell of groups 13 and 14. It isn't extrapolated to a complete basis.", "shared_terms": "Every method's value includes the same spin–orbit shift, from two-component X2C with Boettger's screening, in a split-valence basis, with 30% exact and 70% non-collinear Slater exchange, whose spin part is scaled where a transition metal's spin would otherwise change. In tests that scaling itself lowered a state by up to 0.14 eV (2% of an ionisation energy), and which states had it isn't recorded. The shift can also miss much of a degenerate level's lowering, which matters most in small radicals of heavy metals. Adiabatic values and thresholds are for 0 K, with the same unscaled zero-point energies. Vertical ones have none. An affinity is positive where the anion lies below the neutral.", "neutrals_whose_search_was_refined_in_PBE0-D3(BJ)_in_dft": ["RhH(chd)", "Rh(chd)", "chd"]}, "checks_against_measurements": ["On 24 measured vertical ionisation energies of transition metals' compounds (d⁰ and d¹⁰ halides and oxides, metallocenes and two carbonyls), ωB97M-V is off by a mean of 0.22 eV (2.3%), which passes the limit of 5% that was set beforehand, as do its trends. It had no case like this one, so this counts as unchecked.", "On 23 measured adiabatic ionisation energies of transition metals' compounds (small oxides, carbonyls, Cp compounds and three monofluorides), ωB97M-V is off by a mean of 0.22 eV (2.9%), which passes the limit of 5% that was set beforehand, as do its trends. It had no case like this one, so this counts as unchecked.", "On 36 measured adiabatic electron affinities of transition metals' compounds (mostly oxides and carbonyls, with only two halides), ωB97M-V is off by a mean of 0.20 eV (9.8%), which passes the limit of 12% that was set beforehand, as do its trends. It had no case like this one, so this counts as unchecked.", "On 14 measured vertical detachment energies (two thirds of them of metal halides' closed-shell anions), ωB97M-V is off by a mean of 0.13 eV (2.7%), but that is too few to judge. It gave no value for 1 more. Its mean signed error is -2.0%, and its largest is 0.22 eV. Its differences between related molecules are 17% off, and 5 of the 5 that are clearly not zero have the right sign. The other methods' mean errors are PBE0-D3(BJ) 11.1% on 14, r²SCAN-D4 15.0% on 14, B2GP-PLYP-D3(BJ) 5.4% on 14, CCSD(T) 1.2% on 14.", "On 16 measured thresholds of dissociative ionisation (of halomethanes, three hydrides and three carbonyls), ωB97M-V is off by a mean of 0.25 eV (2.1%), which passes the limit of 3% that was set beforehand, as do its trends. It had no case like this one, so this counts as unchecked.", "Vertical affinities and the other thresholds have no check of their own."], "check_of_the_search": "120 of these molecules, of up to 25 atoms, were drawn at random and calculated again from other starts, with twice the search. Of 63 main-group ones, 59 kept their ionisation energies and adiabatic affinity within 0.05 eV (about 0.5% of an ionisation energy), and in 1 a value changed by over 0.2 eV or only one search found the ion. Of 57 with a transition metal, 54 kept their ionisation energies and adiabatic affinity within 0.05 eV (about 0.5% of an ionisation energy), and in none a value changed by over 0.2 eV or only one search found the ion.", "check_in_a_second_code": "Psi4 1.11 repeated ωB97M-V's single points for 56 small molecules drawn at random, from its own first guess and with no search for the electronic state. Of 99 adiabatic ionisation energies and affinities, 88 agree within 0.02 eV (about 0.2% of an ionisation energy, or 1% of an affinity), and 9 differ by over 0.1 eV. In 8 of those Psi4's total energies are the higher, as they would be if it stopped in a higher state. The median difference is 0.3 meV. ", "doubts": ["Some of these results are doubtful; see the notes after them."], "ionisation": {"vertical_ionisation_energy": {"eV": {"ωB97M-V": 7.37, "PBE0-D3(BJ)": 7.3, "r²SCAN-D4": 7.33, "B2GP-PLYP-D3(BJ)": 7.59, "CCSD(T)": 7.55}, "agreement": "They agree on its sign, and span 0.29 eV (4% of ωB97M-V's).", "of_which_eV": {"spin–orbit": -0.02}}, "adiabatic_ionisation_energy": {"the_ion_is": "rearranged", "eV": {"ωB97M-V": 6.4, "PBE0-D3(BJ)": 6.41, "r²SCAN-D4": 6.65, "B2GP-PLYP-D3(BJ)": 6.78, "CCSD(T)": 6.72}, "agreement": "They agree on its sign, and span 0.38 eV (6% of ωB97M-V's).", "of_which_eV": {"zero-point": 0.11, "spin–orbit": -0.02}}, "the_ion's_relaxation_from_the_neutral's_structure_in_ωB97M-V_eV": -1.07, "the_orbital_that_is_emptied_in_ωB97M-V": {"percent_on": {"Rh 4d": 83, "C 2p": 6, "Rh 5s": 5, "H 1s": 4}, "rms_radius_Å": 1.2, "without_that_electron_it_is_a": "doublet"}, "notes": ["RhH(chd)⁺ has 1 stretched or broken Rh–H bond (2.75 Å) and 1 new C–H contact at a bonding distance (1.11 Å).", "A spectrum is unlikely to show the adiabatic value, since that form is so unlike the neutral, and a barrier may lie between them.", "In the search's def2-SVP, the lowest form with the neutral's bonds is a doublet 0.8 eV higher, which may not be a minimum."]}, "attachment": {"vertical_electron_affinity": {"eV": {"ωB97M-V": 0.3, "PBE0-D3(BJ)": 0.39, "r²SCAN-D4": 0.49, "B2GP-PLYP-D3(BJ)": 0.4, "CCSD(T)": 0.46}, "agreement": "They agree on its sign, and span 0.19 eV (63% of ωB97M-V's).", "of_which_eV": {"spin–orbit": 0.0}}, "adiabatic_electron_affinity": {"eV": {"ωB97M-V": 0.75, "PBE0-D3(BJ)": 0.76, "r²SCAN-D4": 0.8, "B2GP-PLYP-D3(BJ)": 0.64, "CCSD(T)": 0.79}, "agreement": "They agree on its sign, and span 0.16 eV (21% of ωB97M-V's).", "of_which_eV": {"zero-point": 0.13, "spin–orbit": 0.0}}, "anion's_vertical_detachment_energy": {"eV": {"ωB97M-V": 1.02, "PBE0-D3(BJ)": 0.98, "r²SCAN-D4": 0.96, "B2GP-PLYP-D3(BJ)": 0.85, "CCSD(T)": 0.92}, "agreement": "They agree on its sign, and span 0.17 eV (17% of ωB97M-V's).", "of_which_eV": {"spin–orbit": -0.01}}, "the_ion's_relaxation_from_the_neutral's_structure_in_ωB97M-V_eV": -0.31, "the_extra_electron's_orbital_in_the_relaxed_anion_in_ωB97M-V": {"percent_on": {"Rh 4d": 55, "C 2p": 37, "beyond the free atoms' filled and partly filled shells": 5}, "rms_radius_Å": 1.8, "without_that_electron_it_is_a": "singlet"}}, "breaking": {"a_threshold_is": "The least energy that an electron has to bring, for two parts at rest in their lowest forms. An ion can appear later than that, since no barrier or rate of breaking is calculated, and attachment happens only at the molecule's resonances, which aren't calculated either. A negative threshold means that the step gives out energy. To break a bond into neutrals or an ion pair, an electron usually has to excite the molecule first, which can take several eV more than the energy given. Only the breaks that are listed were calculated, and another, such as one within a ligand or the loss of H2 or HX, may need less.", "breaks": [{"parts": [{"species": "Rh(chd)", "name": "(1,3-cyclohexadiene)rhodium", "spins": {"Rh(chd)": "doublet", "Rh(chd)⁺": "singlet", "Rh(chd)⁻": "triplet"}, "in_ωB97M-V_eV": {"adiabatic ionisation energy": 5.81, "adiabatic electron affinity": 0.29}}, {"species": "H", "name": "hydrogen atom", "spins": {"H": "doublet", "H⁺": "singlet", "H⁻": "singlet"}, "in_ωB97M-V_eV": {"adiabatic ionisation energy": 13.45, "adiabatic electron affinity": 0.76}}], "thresholds": [{"bond dissociation energy at 0 K": "RhH(chd) → Rh(chd) + H", "eV": {"ωB97M-V": 2.95, "PBE0-D3(BJ)": 2.91, "r²SCAN-D4": 3.1, "B2GP-PLYP-D3(BJ)": 3.09, "CCSD(T)": 3.1}, "agreement": "They agree on its sign, and span 0.19 eV (6% of ωB97M-V's).", "of_which_eV": {"zero-point": -0.24, "spin–orbit": 0.0}}, {"dissociative ionisation": "e⁻ + RhH(chd) → Rh(chd)⁺ + H + 2 e⁻", "eV": {"ωB97M-V": 8.76, "PBE0-D3(BJ)": 8.67, "r²SCAN-D4": 8.83, "B2GP-PLYP-D3(BJ)": 8.68, "CCSD(T)": 8.82}, "agreement": "They agree on its sign, and span 0.16 eV (2% of ωB97M-V's).", "of_which_eV": {"zero-point": -0.18, "spin–orbit": 0.0}, "dissociation_energy_of_RhH(chd)⁺_into_these_in_ωB97M-V_eV": 2.36}, {"dissociative ionisation": "e⁻ + RhH(chd) → Rh(chd) + H⁺ + 2 e⁻", "eV": {"ωB97M-V": 16.4, "PBE0-D3(BJ)": 16.55, "r²SCAN-D4": 16.71, "B2GP-PLYP-D3(BJ)": 16.66, "CCSD(T)": 16.7}, "agreement": "They agree on its sign, and span 0.31 eV (2% of ωB97M-V's).", "of_which_eV": {"zero-point": -0.24, "spin–orbit": 0.0}, "dissociation_energy_of_RhH(chd)⁺_into_these_in_ωB97M-V_eV": 10.0}, {"dissociative attachment": "e⁻ + RhH(chd) → Rh(chd)⁻ + H", "eV": {"ωB97M-V": 2.66, "PBE0-D3(BJ)": 2.45, "r²SCAN-D4": 2.48, "B2GP-PLYP-D3(BJ)": 2.75, "CCSD(T)": 2.53}, "agreement": "They agree on its sign, and span 0.30 eV (11% of ωB97M-V's).", "of_which_eV": {"zero-point": -0.29, "spin–orbit": 0.0}, "dissociation_energy_of_RhH(chd)⁻_into_these_in_ωB97M-V_eV": 3.41}, {"dissociative attachment": "e⁻ + RhH(chd) → Rh(chd) + H⁻", "eV": {"ωB97M-V": 2.19, "PBE0-D3(BJ)": 2.32, "r²SCAN-D4": 2.42, "B2GP-PLYP-D3(BJ)": 2.58, "CCSD(T)": 2.38}, "agreement": "They agree on its sign, and span 0.39 eV (18% of ωB97M-V's).", "of_which_eV": {"zero-point": -0.24, "spin–orbit": 0.0}, "dissociation_energy_of_RhH(chd)⁻_into_these_in_ωB97M-V_eV": 2.94}, {"ion pair": "e⁻ + RhH(chd) → Rh(chd)⁺ + H⁻ + e⁻", "eV": {"ωB97M-V": 8.0, "PBE0-D3(BJ)": 8.09, "r²SCAN-D4": 8.15, "B2GP-PLYP-D3(BJ)": 8.17, "CCSD(T)": 8.1}, "agreement": "They agree on its sign, and span 0.17 eV (2% of ωB97M-V's).", "of_which_eV": {"zero-point": -0.18, "spin–orbit": 0.0}}]}, {"parts": [{"species": "RhH", "name": "rhodium monohydride", "spins": {"RhH": "triplet", "RhH⁺": "doublet", "RhH⁻": "doublet"}, "in_ωB97M-V_eV": {"adiabatic ionisation energy": 8.26, "adiabatic electron affinity": 0.78}}, {"species": "chd", "name": "1,3-cyclohexadiene", "spins": {"chd": "singlet", "chd⁺": "doublet"}, "in_ωB97M-V_eV": {"adiabatic ionisation energy": 7.93}, "notes": ["No form of chd⁻ was found that holds its electron and lies less than 1 eV above chd, in ωB97X-D3(BJ) and without zero-point energy."]}], "thresholds": [{"bond dissociation energy at 0 K": "RhH(chd) → RhH + chd", "eV": {"ωB97M-V": 1.96, "PBE0-D3(BJ)": 2.06, "r²SCAN-D4": 2.35, "B2GP-PLYP-D3(BJ)": 2.48, "CCSD(T)": 2.35}, "agreement": "They agree on its sign, and span 0.52 eV (27% of ωB97M-V's).", "of_which_eV": {"zero-point": -0.14, "spin–orbit": -0.06}}, {"dissociative ionisation": "e⁻ + RhH(chd) → RhH⁺ + chd + 2 e⁻", "eV": {"ωB97M-V": 10.22, "PBE0-D3(BJ)": 10.6, "r²SCAN-D4": 11.04, "B2GP-PLYP-D3(BJ)": 10.95, "CCSD(T)": 10.73}, "agreement": "They agree on its sign, and span 0.82 eV (8% of ωB97M-V's).", "of_which_eV": {"zero-point": -0.11, "spin–orbit": -0.07}, "dissociation_energy_of_RhH(chd)⁺_into_these_in_ωB97M-V_eV": 3.82}, {"dissociative ionisation": "e⁻ + RhH(chd) → RhH + chd⁺ + 2 e⁻", "eV": {"ωB97M-V": 9.89, "PBE0-D3(BJ)": 9.86, "r²SCAN-D4": 10.06, "B2GP-PLYP-D3(BJ)": 10.48, "CCSD(T)": 10.58}, "agreement": "They agree on its sign, and span 0.72 eV (7% of ωB97M-V's).", "of_which_eV": {"zero-point": -0.17, "spin–orbit": -0.06}, "dissociation_energy_of_RhH(chd)⁺_into_these_in_ωB97M-V_eV": 3.49}, {"dissociative attachment": "e⁻ + RhH(chd) → RhH⁻ + chd", "eV": {"ωB97M-V": 1.18, "PBE0-D3(BJ)": 1.27, "r²SCAN-D4": 1.43, "B2GP-PLYP-D3(BJ)": 1.86, "CCSD(T)": 1.4}, "agreement": "They agree on its sign, and span 0.68 eV (58% of ωB97M-V's).", "of_which_eV": {"zero-point": -0.14, "spin–orbit": -0.06}, "dissociation_energy_of_RhH(chd)⁻_into_these_in_ωB97M-V_eV": 1.93}, {"ion pair": "e⁻ + RhH(chd) → RhH⁻ + chd⁺ + e⁻", "eV": {"ωB97M-V": 9.1, "PBE0-D3(BJ)": 9.07, "r²SCAN-D4": 9.15, "B2GP-PLYP-D3(BJ)": 9.86, "CCSD(T)": 9.63}, "agreement": "They agree on its sign, and span 0.79 eV (9% of ωB97M-V's).", "of_which_eV": {"zero-point": -0.17, "spin–orbit": -0.06}}]}], "notes": ["In ωB97M-V the lowest dissociative ionisation here is e⁻ + RhH(chd) → Rh(chd)⁺ + H + 2 e⁻, at 8.76 eV. It's the lowest in the other methods too.", "In ωB97M-V the lowest dissociative attachment here is e⁻ + RhH(chd) → RhH⁻ + chd, at 1.18 eV. It's the lowest in the other methods too."]}, "structures": [{"species": "RhH(chd)", "spin": "singlet", "in_ωB97X-D3(BJ)": {"parts": [{"part": "Rh", "count": 1, "Hirshfeld_charge_e": 0.22}, {"part": "H", "count": 1, "distances_Å": {"Rh–H": 1.597}, "Hirshfeld_charge_e": -0.17}, {"part": "chd", "count": 1, "distances_Å": {"Rh–C": [2.027, 2.063, 2.179, 2.308]}, "Hirshfeld_charge_e": -0.05}], "angles_degrees": {"H–Rh–chd": [132]}, "zero_point_energy_eV": 3.623, "atoms_Å": "Rh 0.000 0.000 0.000; H -0.441 -1.196 0.962; C 1.143 2.634 0.423; C 1.897 1.742 1.425; C 1.743 0.272 1.069; C 2.002 -0.153 -0.273; C 1.569 0.779 -1.296; C 0.900 1.928 -0.895; H 1.695 3.575 0.243; H 0.167 2.934 0.841; H 2.974 1.991 1.431; H 1.531 1.920 2.447; H 1.967 -0.441 1.868; H 2.458 -1.111 -0.534; H 1.577 0.471 -2.346; H 0.384 2.508 -1.668"}}, {"species": "RhH(chd)⁺", "spin": "doublet", "⟨S²⟩_in_ωB97M-V": 0.76, "spins_relaxed": ["doublet", "quartet"], "starts_relaxed": {"by the learned potential": 28, "by DFT": 5}, "in_ωB97X-D3(BJ)": {"parts": [{"part": "Rh", "count": 1, "Hirshfeld_charge_e": 0.57, "Hirshfeld_spin": 0.98}, {"part": "H", "count": 1, "distances_Å": {"Rh–H": 2.752}, "Hirshfeld_charge_e": 0.07, "Hirshfeld_spin": 0.0}, {"part": "chd", "count": 1, "distances_Å": {"Rh–C": [2.096, 2.098, 2.1, 2.831]}, "Hirshfeld_charge_e": 0.36, "Hirshfeld_spin": 0.02}], "angles_degrees": {"H–Rh–chd": [56]}, "zero_point_energy_eV": 3.73, "atoms_Å": "Rh 0.000 0.000 0.000; H 0.934 2.576 -0.253; C 1.516 1.068 2.158; C 1.203 2.545 1.917; C 0.336 2.730 0.671; C -0.855 1.789 0.680; C -0.980 0.787 1.682; C 0.263 0.215 2.071; H 2.276 0.701 1.437; H 1.975 0.911 3.147; H 0.657 2.939 2.790; H 2.132 3.126 1.829; H -0.035 3.764 0.589; H -1.759 2.101 0.143; H -1.939 0.313 1.915; H 0.247 -0.726 2.633"}}, {"species": "RhH(chd)⁻", "spin": "doublet", "⟨S²⟩_in_ωB97M-V": 0.76, "spins_relaxed": ["doublet", "quartet"], "starts_relaxed": {"by the learned potential": 24, "by DFT": 3}, "in_ωB97X-D3(BJ)": {"parts": [{"part": "Rh", "count": 1, "Hirshfeld_charge_e": -0.01, "Hirshfeld_spin": 0.83}, {"part": "H", "count": 1, "distances_Å": {"Rh–H": 1.682}, "Hirshfeld_charge_e": -0.27, "Hirshfeld_spin": 0.01}, {"part": "chd", "count": 1, "distances_Å": {"Rh–C": [2.15, 2.155, 2.156, 2.156]}, "Hirshfeld_charge_e": -0.72, "Hirshfeld_spin": 0.15}], "angles_degrees": {"H–Rh–chd": [146]}, "zero_point_energy_eV": 3.491, "atoms_Å": "Rh 0.000 0.000 0.000; H -1.548 0.202 0.626; C 1.326 2.471 0.829; C 1.658 1.440 1.940; C 1.618 0.006 1.424; C 2.134 -0.283 0.119; C 1.838 0.669 -0.906; C 1.054 1.802 -0.514; H 2.161 3.197 0.733; H 0.436 3.057 1.113; H 2.659 1.664 2.367; H 0.938 1.534 2.770; H 1.752 -0.766 2.194; H 2.597 -1.245 -0.129; H 2.070 0.452 -1.955; H 0.732 2.485 -1.312"}}], "notes_on_the_results": {"doubts": ["ωB97M-V is 0.69 eV from CCSD(T) for e⁻ + RhH(chd) → RhH + chd⁺ + 2 e⁻ (and over 0.35 eV for 3 more thresholds), so the main value is unsure.", "CCSD(T) is unsure, since its triples move it by 0.72 eV for e⁻ + RhH(chd) → RhH⁺ + chd + 2 e⁻ (and over 0.6 eV for 2 more thresholds).", "The double hybrid lies 0.71 eV outside the other functionals' range for e⁻ + RhH(chd) → RhH⁻ + chd⁺ + e⁻. Either side may be wrong, as where one determinant describes a species badly.", "In the reference determinant of B2GP-PLYP-D3(BJ), Rh(chd)⁻ is a mixture of spins (⟨S²⟩ is 2.18, against 2.00 for a pure triplet), which makes B2GP-PLYP-D3(BJ) less sure.", "In the reference determinant of CCSD(T), RhH⁻ is a mixture of spins (⟨S²⟩ is 1.13, against 0.75 for a pure doublet), which makes CCSD(T) and B2GP-PLYP-D3(BJ) less sure."]}, "run_times": ["ωB97X-D3(BJ) relaxations of a neutral species, with its vibrations, and its single points in four functionals and with spin–orbit coupling, and its ions at that structure, its Hartree–Fock orbitals and its dipole in small fields, in PySCF, 2 runs (15 to 16 atoms): 884 to 1,448 s each on 8 vCPUs (AMD EPYC, Intel Xeon).", "CCSD(T) in a quadruple-zeta basis, in PySCF, 12 runs (15 to 16 atoms): 713 to 7,924 s each on 32 vCPUs (AMD EPYC).", "search over the ions' shapes, conformers and spins, with the learned potential OrbMol-v2, 3 runs (14 to 16 atoms): 49 to 111 s each on 4 vCPUs (AMD EPYC).", "ωB97X-D3(BJ) relaxations of a cation, with its vibrations, and its single points in four functionals and with spin–orbit coupling, in PySCF, 2 runs (15 to 16 atoms): 698 to 900 s each on 8 vCPUs (AMD EPYC).", "ωB97X-D3(BJ) relaxations of an anion, with its vibrations, and its single points in four functionals and with spin–orbit coupling, in PySCF, 2 runs (15 to 16 atoms): 921 to 1,408 s each on 8 vCPUs (AMD EPYC, Intel Xeon).", "ωB97X-D3(BJ) relaxations of an anion, with a single point in ωB97M-V, in PySCF (15 atoms): 119 s on 4 vCPUs (AMD EPYC).", "ωB97X-D3(BJ) relaxations of a neutral species, with its vibrations, and its single points in four functionals and with spin–orbit coupling, and its ions at that structure, its Hartree–Fock orbitals and its dipole in small fields, in PySCF, 3 runs (1 to 14 atoms): 6 to 356 s each on 4 vCPUs (AMD EPYC).", "CCSD(T) in a quadruple-zeta basis, in PySCF, 6 runs (1 to 2 atoms): 4 to 75 s each on 4 vCPUs (AMD EPYC).", "ωB97X-D3(BJ) relaxations of a cation, with its vibrations, and its single points in four functionals and with spin–orbit coupling, in PySCF, 3 runs (1 to 14 atoms): 4 to 268 s each on 4 vCPUs (AMD EPYC).", "ωB97X-D3(BJ) relaxations of an anion, with its vibrations, and its single points in four functionals and with spin–orbit coupling, in PySCF, 2 runs (1 to 2 atoms): 4 to 143 s each on 4 vCPUs (AMD EPYC).", "search over shapes, conformers and spins, with the learned potential OrbMol-v2 (2 atoms): 13 s on 4 vCPUs (AMD EPYC).", "CCSD(T) in a quadruple-zeta basis, in PySCF, 3 runs (14 atoms): 277 to 744 s each on 8 vCPUs (AMD EPYC, Intel Xeon).", "ωB97X-D3(BJ) relaxations of an anion, in PySCF (14 atoms): 157 s on 4 vCPUs (AMD EPYC)."]}